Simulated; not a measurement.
{"step": "PF* → F* + P*", "face": "Ni₂Al₃(10-11)", "about": "Part of a network of reactions for the thermal atomic layer deposition of Ni2Al3 on itself. The slab was cut from the crystal at rev-vdW-DF2's lattice (a = 4.023, c = 4.895 Å), and is 8.5 Å thick, with its lowest 56% of atoms held and Al outermost. In rev-vdW-DF2 it had the lowest surface energy of 27 endings of 9 low-index faces that aren't polar, each in its smallest cell, at chemical potentials midway between those of the film's equilibria with its two neighbouring solids. In rev-vdW-DF2's tests of this slab with Cl, CO and an adatom, a finer k-mesh than the energies' moved an energy of adsorption by up to 0.01 eV (0.9%), a wider cell (where the site was the same) by 0.01 eV (0.9%), and more held layers by 0.04 eV (2.9%), where the percentages are of those energies' mean size.", "method": "Plane-wave PAW DFT in our DFT code. rev-vdW-DF2 made the structures and vibrations, from starts that learned potentials proposed, and r²SCAN+rVV10, optB88-vdW and RPBE are single points on those structures. optB88-vdW is close kin to rev-vdW-DF2, so their agreement shows little, and RPBE has no dispersion, so it binds large fragments too weakly. A star marks what is adsorbed. Each fragment is alone in its cell on a clean face, where a film that grows is crowded and rough. Energies are electronic, with no zero-point energy unless they say so. The slab is Al60Ni30, with its lowest 50 atoms held, in a cell of 1.21 nm² by 25 Å, with a dipole correction. Its k-mesh is 2×2 shifted for structures and 3×3 for energies, which are extrapolated from a Gaussian smearing of 0.2 eV. Each energy had a search for lower electronic states. rev-vdW-DF2's also tested for a magnet, and the other methods have spin only where it found one. Wavenumbers are with the slab held still, so by the reduced mass the stretch of a bond to one of its atoms is too low, by up to about half where that atom is much the lighter. Reactants and products are each at their lowest found, and apart, from runs that aren't among those timed here. Atoms count as bonded within 1.22 times the sum of their covalent radii plus 0.1 Å, and hollows of different stacking aren't told apart.", "search": "The learned potential PET-MAD began 18 scans and 40 guesses with the bonds half made, and refined the lowest, which it also tried at 24 other places. Another learned potential climbed from 32 copies of the lowest tops. DFT tried 3 of the lowest paths, and a lower one may exist. Moves between sites and conformers are taken to be faster than the step. One calculator jumped between all these structures, which is the likely cause of any warning on its trajectory's energy.", "known_errors": ["Against 15 barriers of small molecules on Ru, Rh, Ir and NiAl, derived from measurements (three are those of functionals that match molecular beams, one of them RPBE), the mean absolute error was 0.41 eV (46% of the mean size) in rev-vdW-DF2, 0.50 (55%) in r²SCAN+rVV10, 0.35 (39%) in optB88-vdW and 0.16 (18%) in RPBE. On average rev-vdW-DF2 put the 7 from the gas 0.56 eV (77%) too low, the 5 splittings on the surface 0.29 eV (31%) too low and the 3 recombinations 0.28 eV (22%) too high. In rev-vdW-DF2, 29 differences between them of over 0.2 eV (0.87 on average) were 58% off, and 86% had the right sign. So rev-vdW-DF2 missed our pass mark (0.2 eV and 25%, with differences under 50% off and 85% right in sign). RPBE met it. Trends between faces are barely tested. No measured case had a halogen, a precursor or a large ligand, or was on Mo or a silicide.", "A random 162 steps were searched again on PET-MAD alone, about three times as hard and from another seed. In rev-vdW-DF2 its top was over 0.1 eV lower (about 14% of a typical barrier) in 24, and that much higher in 11. Only 10 of the lower ones were converged saddles that lead to the products, and those were at most 0.5 eV lower.", "As a test of the program alone, VASP made r²SCAN+rVV10 single points on the same structures for 1099 steps of smaller fragments without spin. Its barriers differed from our DFT code's by a mean 0.004 eV (0.6% of their mean size), and by at most 0.03."], "outcome": "The top is a saddle that was converged on DFT's forces, with a negative curvature along its mode. DFT relaxations from its two sides gave the structures before and after it. Those could stop at 0.05 eV/Å, so either may be a shelf and no true minimum.", "top_above_the_reactants_eV": {"rev-vdW-DF2": 0.39, "r²SCAN+rVV10": 0.47, "optB88-vdW": 0.35, "RPBE": 0.46, "range": "0.12 eV, 29% of their mean size (0.12 eV without RPBE)"}, "reaction_energy_eV": {"rev-vdW-DF2": -2.32, "r²SCAN+rVV10": -2.53, "optB88-vdW": -2.42, "RPBE": -2.19, "range": "0.34 eV, 14% of their mean size (0.21 eV without RPBE)", "signs": "agree"}, "rates": {"about": "By transition-state theory, at kT/h over the highest in free energy of the top and the two sides, with no tunnelling, diffusion or count of equivalent paths. Where two fragments meet, a constant is per site, and is to be multiplied by both coverages. The adsorbate's atoms vibrate harmonically on a rigid slab, with imaginary modes and those under 50 cm⁻¹ raised to that, which understates the entropy of what is loosely bound.", "°C": [200, 300, 400], "forward": {"rev-vdW-DF2_zero_point_change_to_the_top_eV": -0.02, "rev-vdW-DF2_prefactor_over_the_top_at_300_°C_per_s": "3.5e+12", "log10_rate_constant_per_s": {"rev-vdW-DF2": [8.6, 9.3, 9.8], "r²SCAN+rVV10": [7.8, 8.7, 9.3], "optB88-vdW": [9.0, 9.7, 10.1], "RPBE": [7.9, 8.7, 9.3], "range": [1.2, 1.0, 0.8], "range_without_RPBE": [1.2, 1.0, 0.8]}}, "backward": {"rev-vdW-DF2_zero_point_change_to_the_top_eV": -0.02, "rev-vdW-DF2_prefactor_over_the_top_at_300_°C_per_s": "1.2e+13", "log10_rate_constant_per_s": {"rev-vdW-DF2": [-15.7, -10.6, -7.1], "r²SCAN+rVV10": [-18.7, -13.2, -9.2], "optB88-vdW": [-16.3, -11.2, -7.5], "RPBE": [-14.9, -10.0, -6.6], "range": [3.8, 3.2, 2.6], "range_without_RPBE": [3.0, 2.6, 2.1]}}}, "in_rev-vdW-DF2": {"apart": {"PF*": "P to 4 Al", "F*": "F to 2 Al", "P*": "P to 4 Al"}, "along_the_path": {"before": {"eV_against_the_top_on_the_structures_mesh": -0.17, "parting_F1–P2_Å": 1.68, "bonded": "P to 4 Al"}, "top": {"eV_against_the_top_on_the_structures_mesh": 0.0, "parting_F1–P2_Å": 1.8, "bonded": "P to 4 Al"}, "after": {"eV_against_the_top_on_the_structures_mesh": -2.37, "parting_F1–P2_Å": 3.08, "bonded": "F to 1 Al; P to 4 Al"}}, "at_the_top": {"bonds_to_the_slab_Å": {"P2–Al(s)": [2.4, 2.46, 2.46, 2.58]}, "own_bonds_Å": {"F1–P2": 1.8}, "bader_charge_e": -2.02, "bader_charges_e": {"F1": -0.77, "P2": -1.25}, "work_function_eV": {"clean": 3.87, "with_it": 4.47}, "largest_move_of_a_slab_atom_Å": 0.15, "wavenumbers_cm-1": "128i 67 136 249 281 404", "structure_Å": "F1 0.00 0.00 2.72; P2 0.72 1.21 1.60; Al(s) 2.43 0.31 0.07; Al(s) -0.88 2.29 0.07; Al(s) 1.75 2.93 -0.02; Al(s) -0.19 -0.33 0.00"}}, "run_times": ["a search for a fragment's poses with the learned potential PET-MAD (92 atoms): 194 s on 16 vCPUs (AMD EPYC).", "a search for a step's saddles with the learned potential PET-MAD (92 atoms): 1,289 s on 16 vCPUs (AMD EPYC).", "rev-vdW-DF2 search for a saddle and its ends in our DFT code, with the learned potential PET-MAD choosing the steps, 2 runs (92 atoms): 503 to 1,281 s each on 16 vCPUs (Intel Xeon).", "rev-vdW-DF2 relaxation of a slab in our DFT code (90 atoms): 31 s on 16 vCPUs (AMD EPYC).", "rev-vdW-DF2 single point on a slab in our DFT code, with a search for lower electronic states, 3 runs (90 to 92 atoms): 43 to 650 s each on 16 vCPUs (AMD EPYC, Intel Xeon).", "r²SCAN+rVV10 single point on a slab in our DFT code, with a search for lower electronic states, 2 runs (90 to 92 atoms): 135 to 144 s each on 16 vCPUs (AMD EPYC).", "optB88-vdW single point on a slab in our DFT code, with a search for lower electronic states, 2 runs (90 to 92 atoms): 32 to 86 s each on 16 vCPUs (AMD EPYC, Intel Xeon).", "RPBE single point on a slab in our DFT code, with a search for lower electronic states, 2 runs (90 to 92 atoms): 34 to 42 s each on 16 vCPUs (AMD EPYC).", "searches for saddles and their ends with a learned potential, and not DFT (92 atoms): 27 s on one shared H100.", "rev-vdW-DF2 force constants of an adsorbate by finite differences in our DFT code (92 atoms): 214 s on 16 vCPUs (AMD EPYC)."]}